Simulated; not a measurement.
{"formula": "MnAgAu2", "space_group": "Fm-3m", "property": "orbital make-up of the electronic states", "method": {"name": "r²SCAN, with Löwdin's projections of the states", "program": "our DFT code", "known_error": "In our tests on 61 crystals, our DFT code and VASP agreed within 0.05 eV on a centre and 1 point on a share nine times in ten, but another choice of orbitals often changes a share by 10 to 60% of itself, and typically moves a centre by 0.1 eV, or by 0.3 for an early metal's d and 0.7 for a metal's p."}, "notes": ["Our DFT code projects the states on free atoms' orbitals, made orthogonal by Löwdin's method, and our own script averages over energy, so counts and shares are approximate.", "A shell's centre is the mean energy of the middle 80% of its filled states, over all its element's atoms, and its marks are the means around their 10% and 90% points. Its count includes its share of the bonds, so a formally empty shell has one too.", "Energies are from the Fermi level, and states are counted down to −12 eV. A shell may have gaps between its marks, so its centre is a mean and needn't be a level. Weight in a distant band can pull a mark far out, and the centre too.", "Densities of states are of both spins, and are converged to about 5%, except beside narrow peaks and in dips. Those at the Fermi level are averaged over about 0.1 eV, so beside a steep edge they take in its tail.", "These states are calculated without spin–orbit coupling, which would split Au 5d.", "The remaining notes are on the crystal's structure and ground state.", "r²SCAN can give a metal moments that are too large, or that the real one lacks, and can choose the wrong order."], "caution": "Some of these results are doubtful; see the notes after them.", "values": {"filled_shells": {"Mn 3d": {"electrons_per_atom": 5.4, "centre_eV": -3.59, "lower_mark_eV": -5.6, "upper_mark_eV": -2.1}, "Ag 4d": {"electrons_per_atom": 9.8, "centre_eV": -4.82, "lower_mark_eV": -6.4, "upper_mark_eV": -3.2}, "Au 5d": {"electrons_per_atom": 9.8, "centre_eV": -4.69, "lower_mark_eV": -6.3, "upper_mark_eV": -3.0}}, "states_at_the_fermi_level_per_eV_per_atom": 0.3, "mean_states_per_eV_per_atom_in_ranges_from_the_fermi_level": {"−1.5 to 0 eV": 0.31, "−0.3 to 0 eV": 0.29, "0 to 0.3 eV": 0.3, "0 to 1.5 eV": 0.43}, "shares_at_the_fermi_level_percent": {"Mn 3d": 23, "Au 5d": 8, "Ag 4d": 3, "the rest": 66}, "states_at_the_fermi_level_per_eV_per_atom_of_its_element": {"Mn 3d": 0.27, "Ag 4d": 0.038, "Au 5d": 0.05}}, "structure": {"cell": {"a": 6.487}, "sites": [["Mn", "4a", 0, 0, 0], ["Ag", "4b", 0.5, 0.5, 0.5], ["Au", "8c", 0.25, 0.25, 0.25]], "relaxed_in": "r²SCAN", "starting_structure": "a calculated one from the Alexandria database"}, "ground_state": {"method": "r²SCAN", "program": "our DFT code", "energy_above_hull_meV_per_atom": 58, "magnetic_order": "antiferromagnetic"}, "notes_on_the_results": {"notes": ["Within 1.5 eV of the Fermi level the density of states, per eV and atom and averaged over about 0.1 eV, is highest (0.62) at +1.35 eV. Within 1.5 eV of the Fermi level it is lowest (0.28) at −0.10 eV.", "The rest of the states lies in shells that aren't named, such as most elements' outer s, or in no orbital, as between the atoms. At the Fermi level it is so large that the named shells are a poor description. Most metals' empty p shells aren't projected on, so their neighbours' counts and shares take in part of that weight.", "The remaining notes are on the crystal's structure and ground state.", "A non-collinear magnetic order, of which none was calculated, is likely to be lower.", "In its magnetic order, a distortion strains the crystal by up to 0.2%, which is averaged out in the structure that is given."]}, "run_times": {"this_property": ["Our DFT code, r²SCAN single point with density of states (8 atoms, 9×9×9 k-mesh, 17×17×17 k-mesh for the density of states, spin-polarised): 50 s on 16 vCPUs (Intel Xeon)."]}}